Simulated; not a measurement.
{"formula": "ErAsTe", "space_group": "Pnma", "property": "phonon spectrum", "method": {"name": "harmonic phonons by finite displacements in r²SCAN", "program": "Our DFT code for the forces and phonopy 4.13 for the interpolation, with our own scripts for the force constants and sums", "known_error": "In our tests of r²SCAN on insulators without moments, the highest optical frequency at Γ, without any longitudinal shift, was typically 1.3% from the measured one (91 crystals) and the entropy at 298 K 1.2% (62), with nine in ten within about 6 and 4%, but one soft polar mode was 30% too low."}, "notes": ["The force constants are from frozen waves at 8 distinct wavevectors, on a superlattice that is at least 8 Å across.", "The LO–TO splitting is from Born charges and ε∞ found by perturbation theory in our DFT code with r²SCAN.", "On a superlattice under 10 Å across the displacements may be off by 5% or more, since it has few of the long waves on which they rest.", "The sums over the modes are given whether or not the crystal survives to each temperature, and leave out anharmonicity and thermal expansion.", "The sums also lack the part of the 4f electrons that are held in the core.", "An instability between the calculated wavevectors could be missed, as could a weak one to a uniform strain.", "The Debye temperature is that of a Debye spectrum with the same mean frequency, and can lie far from the usual one, which rests on the sound waves.", "The dispersion's lines are in the reciprocal axes of the conventional cell, and run from Γ up to the wave that doubles the primitive cell. A point with * is interpolated, which is least sure for the lowest branches, and can make a real mode imaginary. At ζ = 0 the longitudinal modes have their shift for that direction. On a superlattice under 10 Å across, a low mode with * can be off by half or more, as one was in our test of HfVGe.", "Wavevectors q are in the reciprocal axes of the conventional cell.", "Our tests of these vibrations against measurement had no crystal with a partly filled 4f shell in the core.", "The values leave out spin–orbit coupling.", "The remaining notes are on the crystal's structure and ground state.", "Er is calculated as trivalent, with its 4f electrons held in the core, so their moment and levels are left out. Its PAW file is pslibrary's, regenerated with an added f projector that was set by agreement with VASP.", "The ground state's values with spin–orbit coupling are our DFT code's without it, plus the changes that VASP finds in r²SCAN, since our DFT code can't add it with our PAW files that hold 4f electrons in the core."], "caution": "The crystal's structure or ground state is in some doubt; see the notes after the results.", "structure": {"cell": {"a": 7.479, "b": 4.028, "c": 9.842}, "sites": [["Er", "4c", 0.2325, 0.25, 0.1583], ["As", "4c", 0.0969, 0.25, 0.4604], ["Te", "4c", 0.0835, 0.25, 0.851]], "relaxed_in": "r²SCAN", "starting_structure": "a measured one from the Crystallography Open Database"}, "values": {"has_imaginary_modes": false, "highest_frequency_cm-1": 228, "optical_frequencies_at_gamma_cm-1": [62, 68, 70, 79, 79, 83, 91, 93, 97, 102, 106, 106, 109, 110, 110, 120, 121, 124, 127, 132, 132, 136, 136, 142, 144, 161, 166, 171, 173, 184, 184, 225, 228], "frequencies_at_zone_boundary_cm-1": {"q = (0, 0, 1/2)": [37, 37, 39, 39, 62, 62, 79, 79, 87, 87, 96, 96, 100, 100, 105, 105, 113, 113, 120, 120, 127, 127, 133, 133, 135, 135, 147, 147, 170, 170, 172, 172, 184, 184, 226, 226], "q = (1/2, 0, 0)": [47, 47, 59, 59, 65, 65, 73, 73, 80, 80, 88, 88, 92, 92, 110, 110, 122, 122, 126, 126, 127, 127, 130, 130, 142, 142, 145, 145, 161, 161, 173, 173, 184, 184, 226, 226], "q = (1/2, 0, 1/2)": [54, 54, 60, 60, 64, 64, 67, 67, 85, 85, 93, 93, 94, 94, 99, 99, 118, 118, 125, 125, 130, 130, 131, 131, 143, 143, 144, 144, 162, 162, 173, 173, 183, 183, 226, 226], "q = (0, 1/2, 1/2)": [72, 72, 78, 78, 84, 84, 88, 88, 93, 93, 105, 105, 112, 112, 112, 112, 122, 122, 124, 124, 130, 130, 135, 135, 142, 142, 148, 148, 170, 170, 173, 173, 178, 178, 179, 179], "q = (0, 1/2, 0)": [75, 75, 80, 80, 83, 83, 90, 90, 90, 90, 105, 105, 107, 107, 114, 114, 122, 122, 126, 126, 130, 130, 137, 137, 141, 141, 147, 147, 170, 170, 174, 174, 178, 178, 179, 179], "q = (1/2, 1/2, 1/2)": [76, 76, 76, 76, 89, 89, 89, 89, 97, 97, 97, 97, 109, 109, 109, 109, 126, 126, 126, 126, 134, 134, 134, 134, 144, 144, 144, 144, 172, 172, 172, 172, 178, 178, 178, 178], "q = (1/2, 1/2, 0)": [79, 79, 79, 79, 86, 86, 86, 86, 96, 96, 96, 96, 109, 109, 109, 109, 127, 127, 127, 127, 134, 134, 134, 134, 144, 144, 144, 144, 172, 172, 172, 172, 178, 178, 178, 178]}, "dispersion_cm-1": {"(ζ, 0, 0)": {"ζ = 0": [0, 0, 0, 62, 68, 70, 79, 83, 83, 91, 93, 97, 102, 106, 106, 109, 110, 112, 120, 121, 124, 127, 132, 136, 136, 142, 144, 147, 161, 171, 173, 173, 184, 185, 225, 228], "ζ = 1/4*": [25, 31, 43, 63, 65, 67, 70, 78, 82, 87, 90, 91, 99, 103, 109, 110, 116, 118, 120, 122, 125, 130, 133, 134, 135, 142, 144, 146, 160, 169, 172, 173, 184, 184, 225, 227], "ζ = 1/2": [47, 47, 59, 59, 65, 65, 73, 73, 80, 80, 88, 88, 92, 92, 110, 110, 122, 122, 126, 126, 127, 127, 130, 130, 142, 142, 145, 145, 161, 161, 173, 173, 184, 184, 226, 226]}, "(0, ζ, 0)": {"ζ = 0": [0, 0, 0, 62, 68, 70, 79, 79, 83, 91, 93, 97, 102, 106, 106, 109, 110, 110, 120, 121, 124, 127, 132, 136, 136, 142, 144, 149, 161, 166, 171, 173, 184, 185, 225, 228], "ζ = 1/4*": [42, 50, 76, 77, 79, 81, 85, 86, 87, 88, 93, 102, 102, 103, 108, 110, 116, 117, 123, 125, 126, 129, 132, 134, 139, 141, 141, 149, 160, 163, 177, 178, 179, 180, 205, 208], "ζ = 1/2": [75, 75, 80, 80, 83, 83, 90, 90, 90, 90, 105, 105, 107, 107, 114, 114, 122, 122, 126, 126, 130, 130, 137, 137, 141, 141, 147, 147, 170, 170, 174, 174, 178, 178, 179, 179]}, "(0, 0, ζ)": {"ζ = 0": [0, 0, 0, 62, 68, 70, 79, 79, 83, 91, 93, 97, 102, 106, 106, 109, 110, 110, 120, 121, 124, 127, 132, 132, 136, 142, 144, 145, 166, 171, 172, 173, 184, 185, 225, 228], "ζ = 1/4*": [19, 20, 32, 55, 55, 75, 77, 82, 89, 89, 90, 96, 98, 102, 106, 108, 110, 118, 118, 120, 125, 128, 132, 133, 136, 138, 145, 147, 167, 171, 172, 172, 184, 184, 225, 227], "ζ = 1/2": [37, 37, 39, 39, 62, 62, 79, 79, 87, 87, 96, 96, 100, 100, 105, 105, 113, 113, 120, 120, 127, 127, 133, 133, 135, 135, 147, 147, 170, 170, 172, 172, 184, 184, 226, 226]}}, "density_of_states": {"bin_width_cm-1": 20, "percent_of_modes": [0, 1, 3, 12, 15, 17, 20, 9, 14, 4, 2, 1]}, "mean_frequency_cm-1": 122, "mean_frequency_by_element_cm-1": {"Er": 101, "As": 151, "Te": 114}, "debye_temperature_of_the_mean_frequency_K": 234, "widest_gap_cm-1": 9, "branch_groups": [{"branches": 28, "range_cm-1": [0, 150], "kinetic_energy_percent": {"Te": 42, "Er": 41, "As": 17}}, {"branches": 8, "range_cm-1": [159, 228], "kinetic_energy_percent": {"As": 90}}], "zero_point_energy_meV_per_atom": 22.7, "vibrational_free_energy_meV_per_atom": {"50 K": 22, "100 K": 17, "200 K": -8, "298 K": -44, "600 K": -200, "1000 K": -465}, "vibrational_entropy_J_per_K_mol_atoms": {"50 K": 5.1, "100 K": 15.6, "200 K": 30.6, "298 K": 40.1, "600 K": 57.2, "1000 K": 69.9}, "isochoric_heat_capacity_J_per_K_mol_atoms": {"50 K": 10.6, "100 K": 19.2, "200 K": 23.3, "298 K": 24.2, "600 K": 24.7, "1000 K": 24.9}, "isochoric_specific_heat_at_298_K_J_per_g_K": 0.196, "mean_on_site_force_constant_N_per_m": {"Er": 111, "As": 109, "Te": 103}, "rms_displacement_along_one_axis_at_298_K_Å": {"Er": 0.08, "As": 0.083, "Te": 0.079}, "rms_displacement_along_one_axis_at_0_K_Å": {"Er": 0.033, "As": 0.041, "Te": 0.036}, "rms_displacement_by_axis_at_298_K_Å": {"Er": {"a": 0.078, "b": 0.076, "c": 0.084}, "As": {"a": 0.087, "b": 0.082, "c": 0.079}, "Te": {"a": 0.081, "b": 0.075, "c": 0.081}}}, "ground_state": {"method": "r²SCAN", "program": "our DFT code", "energy_above_hull_meV_per_atom": 0, "magnetic_order_without_4f_moments": "none"}, "notes_on_the_results": {"notes": ["The optical frequencies at Γ are without the shift of the longitudinal modes, which takes none above the highest.", "The zone's boundary is listed only where a wave doubles the cell. The softest mode there has 48% of its kinetic energy on Er, 32% on Te and 20% on As, and moves the atoms mostly along a.", "The remaining notes are on the crystal's structure and ground state.", "Learned potentials relaxed some other structures of this formula and put them higher, and DFT didn't calculate them, so one may still be lower.", "The ground state's band edges weren't searched for again with spin–orbit coupling, so its gap with that may be too wide.", "Without spin–orbit coupling, a narrow gap in r²SCAN of a compound of Sb, Te, Hg or Tl can be too wide as well as too narrow."]}, "run_times": {"this_property": ["Our DFT code, r²SCAN single point (12 atoms, 256 k-points): 49 s on 4 vCPUs (AMD EPYC).", "Our DFT code, r²SCAN single point, 50 runs: from 32 s (12 atoms, 256 k-points) to 2.1 min (24 atoms, 128 k-points) on 16 vCPUs, summing to 76 min.", "Our DFT code, r²SCAN DFPT permittivity and Born charges with their ground state (12 atoms, 126 k-points, 2,640-point k-mesh for the field's response in a reduced basis): 14 min on 16 vCPUs (AMD EPYC).", "Our DFT code, r²SCAN DFPT permittivity and Born charges with their ground state (12 atoms, 540 k-points, 4,368-point k-mesh for the field's response in a reduced basis): 18 min on 32 vCPUs (AMD EPYC).", "phonopy, phonon spectrum and thermal properties from given force constants (12 atoms): 2 s on 4 vCPUs (AMD EPYC).", "phonopy, phonon density of states from given force constants (12 atoms): 2 s on 4 vCPUs (AMD EPYC).", "phonopy, phonon dispersion from given force constants (12 atoms): 2 s on 4 vCPUs (AMD EPYC).", "Together these used 34 vCPU-hours."]}}